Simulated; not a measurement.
{"film": "amorphous In–Ga–Zn oxide (In:Ga:Zn = 3:1:1)", "defect": "one added H", "method": "Plane-wave PAW DFT in VASP 6.6.1, with the potentials In_d, Ga_d_GW, Zn, O and H, at 450 eV, in a periodic amorphous cell of about 72 metal atoms, made self-consistent at the one k-point (¼, ¼, ¼). Each run begins with a rough one in PBEsol, which in a charged cell gives a BRMIX warning, as it starts from neutral atoms. Every run is a single point at a structure that r²SCAN relaxed in our DFT code, in a cell that a learned potential had quenched. A defect's structure is a minimum from a search about one site. It needn't be the lowest there, nor its charge the stable one. The cell has one defect for about 100 O, and a uniform background cancels any charge. Its O are matched to the perfect film's by the least movement, which also names any vacant site, and a distance from the defect is from the nearest of that site and its H. r²SCAN and LAK are meta-GGAs, and HSE06 is a screened hybrid. A quadrupole coupling, as NMR sees it, is C_Q = eQV_zz/h, where V_zz is the largest principal value in size of the electric field gradient at the nucleus, with the atoms at rest and no spin. η is that tensor's asymmetry, from 0 to 1, and near 1 the sign of C_Q means little. Q is 2.85783 for ²H, −25.58 for ¹⁷O, 772 for ¹¹⁵In, 107 for ⁷¹Ga and 122 for ⁶⁷Zn, in mb (Pyykkö, Mol. Phys. 116, 1328, 2018), the last good to 8%. The cores are frozen, so their polarisation is left out. The atoms described are any H, any hydroxyl's O, the nearest metal to any H on metal and, where electrons are trapped, the nearby metal or pair of metals whose spheres gain most s electrons in r²SCAN. Beside an H, those must also match the metals that hold the electrons in our DFT code. If that leaves no O or no metal, the most changed one is added, which is that within 4 Å whose 1s level the defect moves most, up or down. In, Ga and Zn count as bonded to O within 2.65, 2.35 and 2.5 Å, and to H within 2.45, 2.2 and 2.25, and H to O within 1.3.", "film's_making": "The film is modelled by 8 cubic, periodic and stoichiometric cells of 168 atoms, with no surface and no hydrogen of their own. A learned potential cooled each from a melt, at 10 K/ps from 1,900 to 700 K, at no pressure. r²SCAN relaxed the cells to zero pressure, though a cube keeps a shear stress of about 1 GPa, and aged them: it put a vacancy (neutral, and +2) or a proton at each O, or a hydride beside each metal atom, relaxed, undid that and relaxed again, and kept any form that was over 0.04 eV lower with no O–O or metal–metal bond. A wider search can still find lower ones. A sputtered or ALD film isn't made so, and its structure may differ.", "known_errors": "Against PySCF's r²SCAN with all electrons in 11 small molecules, the gradients at In, Ga and Zn were on average 10 to 12% too small with the usual potentials, and 2 to 4% with semicore ones, which free the next s and p shells. With either they were about 4% too small at O, and 3% too large at H. In four cells of amorphous InGaZnO₄, semicore potentials raised In's by 10%, Ga's by 9% and Zn's by 4%. No value here is corrected for that. In five defects' cells with the usual potentials, a cutoff of 600 eV or four k-points moved an element's in r²SCAN by under 1% on average. No larger cell was tried, and no second code has repeated a film.", "lab_check": "Against seven measured couplings of Zn, Ga and O in crystalline oxides and hydroxides, r²SCAN's median miss was 20%, which misses our bar of 15%, LAK's 20% and HSE06's 18%. r²SCAN's were 20 to 26% too small at three Ga, 43% at the one Zn, and up to 17% too large at three O. With semicore potentials, which we tried afterwards, its median miss was 18%. We found none at In or H, or in a film.", "series": "Quadrupole couplings: added H atoms in amorphous In–Ga–Zn oxide (In:Ga:Zn = 3:1:1)", "cell": {"name": "cell 2, site 72", "atoms_with_no_defect": "In42 Ga14 Zn14 O98", "side_Å": 12.91, "film's_density_g/cm³": 6.27}, "charge": "+1", "hydrogen_is": "a hydroxyl", "atoms_within_4_Å_of_the_defect_or_described_below,_by_their_numbers_in_this_cell,_xyz_in_Å": "H 168: 0.00 0.00 0.00; O 124: -0.65 0.10 0.71; O 112: -1.45 1.10 -1.64; O 142: 0.92 -2.01 -1.09; Ga 52: -2.11 1.51 0.02; In 26: 0.18 1.44 2.19; In 1: -0.68 -2.53 0.29; In 31: 0.35 1.75 -2.46; O 152: 0.44 -2.35 2.04; Zn 59: -1.72 -0.87 -2.50; O 113: 1.37 2.76 1.03; O 136: 0.14 -0.24 -3.26; O 72: -2.22 -2.15 -1.09; O 82: -1.38 2.77 1.16; Ga 46: 1.45 -1.36 -2.76; O 80: -3.36 0.88 1.25; O 86: 1.26 0.10 3.50; O 165: -1.64 -0.18 3.46; Ga 54: -3.03 -0.57 2.32; In 4: 2.90 -2.50 -0.59; O 128: -2.87 -2.24 1.56", "about_this_form": ["A wider search in r²SCAN has since found a lower form at this site and charge."], "nuclei": [{"nucleus": "²H of atom 168", "is": "a hydroxyl's H", "neighbours_(and_how_many_O_each_metal_has)": "nearest O at 0.967 and 2.45 Å; its O has Ga at 2.15 Å (5 O), In at 2.16 Å (5 O)", "C_Q_MHz": {"r²SCAN": 0.3, "LAK": 0.3, "HSE06": 0.302}, "η": {"r²SCAN": 0.03, "LAK": 0.03, "HSE06": 0.03}}, {"nucleus": "¹⁷O of atom 124", "is": "a hydroxyl's O", "neighbours_(and_how_many_O_each_metal_has)": "Ga at 2.15 Å (5 O), In at 2.16 Å (5 O); H at 0.967 Å", "from_the_defect_Å": 0.97, "in_the_perfect_film": "Ga at 1.99 Å (5 O), In at 2.16 Å (5 O), Ga at 2.20 Å (5 O), In at 2.38 Å (6 O)", "moved_from_there_Å": 0.52, "in_the_perfect_film_in_r²SCAN": {"C_Q_MHz": 2.92, "η": 0.77}, "C_Q_MHz": {"r²SCAN": -6.78, "LAK": -7.05, "HSE06": -6.8}, "η": {"r²SCAN": 0.46, "LAK": 0.42, "HSE06": 0.47}}, {"nucleus": "⁷¹Ga of atom 52", "is": "the most changed metal within 4 Å", "neighbours": "O at 1.83, 1.86, 1.86, 1.93 and 2.15 Å; nearest metal Zn at 2.80 Å", "from_the_defect_Å": 2.6, "in_the_perfect_film": "O at 1.85, 1.87, 1.93, 1.97 and 1.99 Å; nearest metal Zn at 2.79 Å", "moved_from_there_Å": 0.1, "in_the_perfect_film_in_r²SCAN": {"C_Q_MHz": 14.6, "η": 0.99}, "C_Q_MHz": {"r²SCAN": -19.6, "LAK": -19.8, "HSE06": -20.3}, "η": {"r²SCAN": 0.55, "LAK": 0.55, "HSE06": 0.55}}], "other_atoms_within_4_Å": {"columns": "the atom (and its neighbours), its distance from the defect in Å, C_Q in MHz in the perfect film in r²SCAN, the same here in r²SCAN, LAK and HSE06, and η here in r²SCAN", "rows": ["O 112 (In2GaZn) 2.45 2.94 3.07 2.90 3.18 0.66", "O 142 (In2Ga) 2.47 4.79 4.30 3.81 4.61 0.36", "In 26 (5 O) 2.63 199 244 241 255 0.54", "In 1 (5 O, was 6 O) 2.63 -233 -268 -268 -286 0.53", "In 31 (5 O) 3.04 302 275 272 294 0.35", "O 152 (In2Ga) 3.14 4.98 5.14 4.74 5.45 0.89", "Zn 59 (5 O) 3.16 21.7 21.3 21.9 21.6 0.93", "O 113 (In3) 3.24 5.33 4.95 4.59 5.18 0.66", "O 136 (In2GaZn) 3.27 -2.29 -2.19 -2.08 -2.30 0.71", "O 72 (In2Zn) 3.28 3.47 4.43 4.06 4.72 0.09", "O 82 (In3Ga) 3.31 2.71 2.30 2.24 2.35 0.55", "Ga 46 (4 O) 3.40 25.5 25.4 25.3 26.3 0.62", "O 80 (InGa2Zn) 3.69 2.15 -2.67 -2.47 -2.83 0.73", "O 86 (In4) 3.72 2.40 2.07 2.00 2.10 0.36", "O 165 (In2Ga) 3.83 -3.51 -3.13 -2.94 -3.29 0.32", "Ga 54 (4 O, was 5 O) 3.86 13.2 8.2 8.2 8.5 0.54", "In 4 (5 O) 3.88 -154 149 146 158 0.86", "O 128 (In3Ga) 3.96 3.25 -2.67 -2.54 -2.77 0.94"]}, "run_times": ["r²SCAN ground state, with core levels and field gradients, in VASP, 2 runs (168 to 169 atoms): 642 to 664 s each on 16 vCPUs (AMD EPYC, Intel Xeon).", "LAK ground state, with core levels and field gradients, in VASP (169 atoms): 592 s on 16 vCPUs (AMD EPYC).", "HSE06 ground state, with core levels and field gradients, in VASP (169 atoms): 3,690 s on 16 vCPUs (AMD EPYC)."]}